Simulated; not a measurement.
{"formula": "V2B3", "space_group": "Cmcm", "property": "lattice thermal conductivity", "of": {"temperature_K": 300}, "method": {"name": "the phonons' Boltzmann equation with three-phonon, four-phonon and isotope scattering but none by electrons, and wave-like tunnelling between branches, on forces from r²SCAN", "program": "The DFT code, phono3py 4.13 and FourPhonon 1.3, with our own scripts for the force constants", "known_error": "In our test on six metals, against the lattice's part in published calculations that have the electrons' scattering, three came within 15% and three were about 2 to 4 times too high, and four carbides and nitrides that we checked for their high values were 4 to 9 times too high."}, "notes": ["The conductivity is a mean over directions, for the perfect lattice as it is at 0 K, whether or not that survives to this temperature.", "The force constants were fitted to the forces in 128 randomly displaced supercells, without the long-range forces of Born charges, which need a gap.", "In r²SCAN the crystal has no gap, or one of under 0.1 eV. Heat that electrons carry, which is most of a good metal's, is left out, and so is their scattering of phonons. In our test, InAs, InSb and black phosphorus, whose calculated gaps are under 0.1 eV, came within 13% of their measured conductivities. Cu, TiC and θ-TaN came within 15% of the lattice's part in published calculations that have that scattering, but W was 4 times as high. Al was about 2 to 3.5 times as high as published even without it.", "The strongest bonds set the cubic forces' share, which says little of a loosely held atom.", "The carriers' medians are weighted by the heat that each mode carries, and that of the free path needn't be the product of the other two. These medians follow whichever modes still carry the heat, so more scattering can raise them.", "Branches are counted from the lowest at each wavevector.", "The phonons' mesh has 1,014 wavevectors, and a listed mode's share of the heat is that of all its equivalent wavevectors together. The modes nearest Γ also stand for the longer waves that the mesh misses, so their shares, and those of the lowest frequencies, depend on the mesh.", "Tunnelling between branches is in the conductivity, and is left out of the shares of the heat and of the medians. Tunnelling isn't calculated again for any figure in grains, with one isotope or without four-phonon scattering.", "The grains' walls are taken to scatter every phonon.", "The heat capacity and the diffusivity too are the vibrations' alone.", "The supercells' electrons are smeared by 0.2 eV, which weakens any anomaly that comes from the Fermi surface.", "Wavevectors q are in the reciprocal axes of the conventional cell."], "caution": "Some of these results are doubtful; see the notes after them.", "structure": {"cell": {"a": 3.022, "b": 18.337, "c": 2.97}, "sites": [["V", "4c", 0, 0.0706, 0.25], ["V", "4c", 0, 0.7949, 0.25], ["B", "4c", 0, 0.3823, 0.25], ["B", "4c", 0, 0.4764, 0.25], ["B", "4c", 0, 0.669, 0.25]], "relaxed_in": "r²SCAN", "starting_structure": "a measured one from the Crystallography Open Database"}, "values": {"conductivity_W_per_m_K": 100, "conductivity_by_axis_W_per_m_K": {"a": 100, "b": 72, "c": 120}, "isotopically_pure_conductivity_W_per_m_K": 100, "conductivity_in_100_nm_grains_W_per_m_K": 30, "lattice_thermal_diffusivity_mm2_per_s": 32, "isochoric_heat_capacity_MJ_per_m3_K": 3.12, "heat_carriers": {"median_free_path_nm": 360, "median_speed_km_per_s": 6.2, "median_lifetime_ps": 59, "percent_of_heat_capacity_that_carries_half_the_heat": 0.93}, "frequency_below_which_heat_is_carried_cm-1": {"50%": 141, "90%": 232}, "percent_of_heat_by_frequency_cm-1": {"0 to 100": 21, "100 to 150": 32, "150 to 200": 29, "200 to 250": 11, "250 to 300": 4, "over 300": 3}, "percent_of_heat_by_branch": {"1": 29, "2": 23, "3": 34, "4": 5, "5": 5, "6": 1, "7 to 30": 3}, "modes_that_carry_the_most_heat": [{"branch": 3, "at": "q = (0, 1/3, 1/13)", "equivalent_wavevectors": 4, "frequency_cm-1": 114, "speed_km_per_s": 10, "lifetime_ps": 140, "percent_of_heat": 4.6}, {"branch": 3, "at": "q = (1/13, 1/3, 1/13)", "equivalent_wavevectors": 8, "frequency_cm-1": 142, "speed_km_per_s": 9.6, "lifetime_ps": 63, "percent_of_heat": 3.2}, {"branch": 3, "at": "q = (0, 0, 1/13)", "equivalent_wavevectors": 2, "frequency_cm-1": 96, "speed_km_per_s": 11, "lifetime_ps": 120, "percent_of_heat": 2.8}, {"branch": 3, "at": "q = (1/13, 0, 0)", "equivalent_wavevectors": 2, "frequency_cm-1": 82, "speed_km_per_s": 9.5, "lifetime_ps": 150, "percent_of_heat": 2.7}, {"branch": 3, "at": "q = (1/13, 0, 1/13)", "equivalent_wavevectors": 4, "frequency_cm-1": 128, "speed_km_per_s": 9.9, "lifetime_ps": 66, "percent_of_heat": 2.0}, {"branch": 3, "at": "q = (1/13, 1/3, 0)", "equivalent_wavevectors": 4, "frequency_cm-1": 106, "speed_km_per_s": 9.8, "lifetime_ps": 67, "percent_of_heat": 2.0}, {"branch": 1, "at": "q = (1/13, 1/3, 1/13)", "equivalent_wavevectors": 8, "frequency_cm-1": 87, "speed_km_per_s": 6.2, "lifetime_ps": 85, "percent_of_heat": 1.8}, {"branch": 3, "at": "q = (0, 1/3, 0)", "equivalent_wavevectors": 2, "frequency_cm-1": 67, "speed_km_per_s": 11, "lifetime_ps": 120, "percent_of_heat": 1.8}], "heat_capacity_weighted_anharmonic_linewidth_percent_of_frequency": 0.41, "cubic_forces_at_classical_thermal_displacements_percent_of_harmonic": 12, "four_phonon_percent_of_heat_carrying_phonons_scattering": 1, "tunnelling_percent_of_conductivity": 1}, "ground_state": {"method": "r²SCAN", "program": "dft", "energy_above_hull_meV_per_atom": 0, "magnetic_order": "none"}, "notes_on_the_results": {"notes": ["Its phonons live so long that scattering by electrons, which is left out, may well dominate. So the conductivity may be several times too high, and fall too fast with temperature.", "The conductivity would be 1% higher without four-phonon scattering, and 2% higher in the relaxation-time approximation.", "Our own correction for the longest sound waves, which phono3py's mesh samples poorly, gives 13% of the conductivity.", "A separate calculation of its harmonic spectrum, by frozen waves, found no imaginary mode at its own wavevectors."]}, "run_times": {"this_property": ["Drawing of randomly displaced supercells: 2 s on 4 vCPUs (Intel Xeon).", "r²SCAN single point, 132 runs: from 8 s (30 atoms, 72 k-points) to 80 s (50 atoms, 120 k-points) on 16 vCPUs, summing to 55 min.", "phono3py and FourPhonon, phonon Boltzmann transport with three-phonon scattering and randomly sampled four-phonon processes, after a fit of force constants to given forces (10 atoms, 1,014 three-phonon q-points): 3.6 min on 16 vCPUs (Intel Xeon).", "Together these used 16 vCPU-hours."]}}